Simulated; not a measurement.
{"formula": "LiZnPO4·H2O", "space_group": "Pna2_1", "property": "Seebeck coefficient against doping and temperature", "of": {"carriers": "holes"}, "method": {"name": "Boltzmann equation at a constant relaxation time, on HSE06's bands with spin–orbit coupling, as our own script fitted them to its levels and r²SCAN's", "program": "The DFT code and BoltzTraP2 26.3.1", "known_error": "In our only tests with gaps over 1 eV in r²SCAN, on three oxides and TiCoSb, whose gaps reach 2.2 eV, it fell short of all 14 measured coefficients, typically by a third. Our checks add no k-points between the lines that a note describes, so a value can occasionally be off by several times what they show, above all where many bands cross near an edge, as in a supercell."}, "notes": ["Each mass is that of one parabolic band with as many holes and the same conductivity or Seebeck coefficient.", "The values without an axis are for grains of all orientations side by side.", "While one sign of carrier conducts, the coefficient depends on how the relaxation time changes with energy, and not on its length. The second set of values has scattering in proportion to the density of states, which in doped crystals missed measurements by more, nearly always falling short, and sometimes had the wrong sign.", "Doping only moves the Fermi level in the static crystal's bands, which is crude at 10²¹ per cm³. Phonon drag and polarons are left out, and whether the crystal can be so doped or so heated isn't calculated.", "The remaining notes are on the crystal's structure and ground state.", "The gap in r²SCAN is typically 20 to 30% too narrow, by our tests."], "caution": "Some of these results are doubtful; see the notes after them.", "values": {"net_doping_per_cm3": [1e+18, 1e+19, 1e+20, 1e+21], "seebeck_coefficient_microvolt_per_K": {"300 K": [759, 560, 362, 166], "600 K": [808, 610, 411, 212], "900 K": [844, 646, 447, 249]}, "seebeck_coefficient_with_scattering_by_density_of_states_microvolt_per_K": {"300 K": [715, 516, 319, 132], "600 K": [796, 597, 399, 205], "900 K": [843, 644, 446, 251]}, "seebeck_coefficient_by_axis_microvolt_per_K": {"a": {"300 K": [764, 565, 368, 176], "600 K": [809, 610, 412, 211], "900 K": [840, 641, 443, 244]}, "b": {"300 K": [746, 547, 349, 149], "600 K": [788, 590, 391, 189], "900 K": [818, 619, 421, 221]}, "c": {"300 K": [781, 583, 385, 188], "600 K": [838, 640, 441, 243], "900 K": [878, 679, 481, 284]}}, "conductivity_over_relaxation_time_1e18_per_ohm_m_s": {"300 K": [0.0027, 0.027, 0.26, 2.3], "600 K": [0.0016, 0.016, 0.15, 1.4], "900 K": [0.0011, 0.011, 0.11, 1.1]}, "conductivity_over_relaxation_time_by_axis_1e18_per_ohm_m_s": {"a": {"300 K": [0.0019, 0.019, 0.19, 1.6], "600 K": [0.0011, 0.011, 0.11, 1.0], "900 K": [0.00081, 0.0081, 0.081, 0.76]}, "b": {"300 K": [0.0042, 0.042, 0.41, 3.5], "600 K": [0.0021, 0.021, 0.21, 1.9], "900 K": [0.0014, 0.014, 0.14, 1.2]}, "c": {"300 K": [0.002, 0.02, 0.2, 1.9], "600 K": [0.0014, 0.014, 0.14, 1.4], "900 K": [0.0012, 0.012, 0.12, 1.2]}}, "fermi_level_below_the_valence_band_top_eV": {"300 K": [-0.18, -0.12, -0.06, 0.01], "600 K": [-0.41, -0.29, -0.17, -0.04], "900 K": [-0.65, -0.47, -0.29, -0.11]}, "conductivity_mass_in_electron_masses": {"300 K": [10, 10, 11, 12], "600 K": [18, 18, 18, 20], "900 K": [25, 25, 25, 27]}, "seebeck_mass_in_electron_masses": {"300 K": [7.8, 7.8, 7.7, 7.1], "600 K": [5.7, 5.7, 5.7, 5.3], "900 K": [5.0, 5.0, 5.0, 4.9]}, "highest_power_factor_over_relaxation_time_1e10_W_per_m_K2_s": {"300 K": 6.5, "600 K": 6.4, "900 K": 6.6}, "doping_at_that_power_factor_per_cm3": {"300 K": 7e+20, "600 K": 1e+21, "900 K": 1e+21}, "seebeck_coefficient_at_that_power_factor_microvolt_per_K": {"300 K": 192, "600 K": 212, "900 K": 249}, "gap_of_these_bands_eV": 6.21}, "structure": {"cell": {"a": 10.789, "b": 7.946, "c": 4.978}, "sites": [["Li", "4a", 0.1906, 0.1881, 0], ["Zn", "4a", 0.1237, 0.3786, 0.4998], ["H", "4a", -0.0168, 1.0039, 0.6118], ["H", "4a", 0.025, 0.8228, 0.5804], ["P", "4a", 0.1636, 0.5942, 0.9964], ["O", "4a", 0.0221, 0.0904, 0.9874], ["O", "4a", 0.0436, 0.6866, 0.9199], ["O", "4a", 0.1613, 0.4142, 0.8773], ["O", "4a", 0.1788, 0.5794, 0.3039], ["O", "4a", 0.2263, 0.1917, 0.3777]], "relaxed_in": "r²SCAN", "starting_structure": "a calculated one from the Materials Project"}, "ground_state": {"method": "r²SCAN", "program": "dft", "energy_above_hull_meV_per_atom": 11, "magnetic_order": "none"}, "notes_on_the_results": {"notes": ["The holes are so heavy that they may hop rather than move in bands, which the calculation assumes.", "The bands are r²SCAN's, corrected by a fit to HSE06's own levels at 38 k-points. Near the edges the fit misses a point that is left out of it by about 3 meV, on average.", "The bands have a gap of 6.21 eV, against a gap of 4.89 eV in r²SCAN with spin–orbit coupling.", "Within 0.3 eV of their top, the valence bands have maxima at the zone-boundary point k = (0, 0.5, 0) (one valley, shared by 2 bands), at the zone-boundary point k = (0, 0.5, 0.5) (one valley, shared by 2 bands, 0.15 eV lower), at a point near k = (0, 0, 0.35) (2 valleys, in one spin–orbit branch, 0.16 eV lower), at the zone-boundary point k = (0, 0.5, 0.5) (one valley, 0.29 eV lower) and further off at other points. Here k is in the reciprocal axes of the conventional cell. Valleys with a barrier of under 15 meV between them count as one. Where the coupling parts the spins, a valley that is named for a point may lie beside it. Where two bands cross, the interpolation can make the crossing look like a valley.", "The sums count the calculated bands' states within 1.2 eV of the band edges, with BoltzTraP2's limit on the Fermi function's argument (fd._FD_XMAX) set to 60. For the second set, our script finds the mean squared velocity at each energy in bins of 0.005 meV, on up to eight randomly shifted k-meshes.", "BoltzTraP2 interpolated the bands from 219 k-points that symmetry leaves distinct, and misses further points near the edges by about 1 meV. The crystal's lattice planes lie up to 10.8 Å apart, so each k-point near a band edge was put on a line of 12 across the zone, at right angles to those planes. As a check, the sums were repeated with lines of half as many, and with a Fourier series that is smoother from one line to the next, each time with other random shifts. That changes the given tables of Seebeck coefficients and conductivities by 4% or less, with a coefficient's size taken as at least 86 μV/K and at most 500.", "The highest power factor is sought among the dopings of 10¹⁷ to 10²¹ per cm³ that give the coefficient the carriers' own sign, and leave the Fermi level within 0.5 eV of the gap. At 600 and 900 K it is still rising at one of those limits.", "The remaining notes are on the crystal's structure and ground state.", "Another structure of this formula, a measured one (COD 7028168) in space group Pca2_1, lies 5 meV per atom below the crystal."]}, "run_times": {"this_property": ["r²SCAN+SOC single point with band energies, 5 runs (40 atoms, 45 k-points): from 36 s (bands at 2 k-points) to 3.2 min (bands at 72 k-points) on 16 vCPUs (Intel Xeon), summing to 7.0 min.", "Gaussian-process model of a hybrid's correction to the bands, 3 runs: 2 s each on 4 vCPUs (Intel Xeon), summing to 6 s.", "HSE06+SOC single point with band energies, 5 runs (40 atoms, 18 k-points, bands at 6 k-points, light settings): 3.2 to 6.0 min each on 32 vCPUs (Intel Xeon), summing to 21 min.", "r²SCAN+SOC single point with band energies, 2 runs (40 atoms, 45 k-points, bands at 67 k-points): 3.5 to 5.0 min each on 16 vCPUs (Intel Xeon).", "BoltzTraP2, band interpolation and Boltzmann transport, 3 runs (40 atoms, 32 bands): from 25 s (219 irreducible k-points) to 31 s (154 irreducible k-points) on 4 vCPUs (AMD EPYC), summing to 85 s.", "BoltzTraP2, band interpolation and search for valleys (40 atoms, 32 bands, 91 irreducible k-points): 3 s on 4 vCPUs (AMD EPYC).", "Together these used 15 vCPU-hours."]}}